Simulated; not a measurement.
{"formula": "CdCoCl4", "space_group": "C2/m", "property": "refractive index and optical absorption", "method": {"name": "r²SCAN+U+rVV10 by independent particles, moved to HSE06's gap, without excitons, local fields, phonons or spin–orbit coupling", "program": "dft", "known_error": "We have no test on magnets, and in our tests on 54 other crystals with direct gaps over 1.2 eV, it missed the refractive index measured below the gap by 3% on average."}, "notes": ["In a magnet one shift for all transitions is crude, and those within an ion's own shell, which colour many such crystals, are missing. Local fields would lower the index and the absorption most for light polarised perpendicular to its layers. In our tests on four layered semiconductors, that index less the one within the layers was 0.2 to 0.6 too high, so a large birefringence may be half the real one, and a small one many times too small or of the wrong sign.", "The onsets share the error of HSE06's gap. In our tests on 44 magnetic insulators of 3d metals, HSE06 missed the measured gap, mostly an edge of absorption, by 0.7 eV on average, and was usually too wide.", "The remaining notes are on the crystal's structure and ground state.", "In our tests on five chlorides and bromides, the gap in r²SCAN with a U was up to 1.5 eV too narrow.", "r²SCAN+U+rVV10 can choose the wrong magnetic order, or give one to a crystal that really has none."], "values": {"refractive_index_at_long_wavelengths": 1.86, "electronic_permittivity": 3.44, "refractive_index_at_589_nm": 1.89, "refractive_index_at_589_nm_by_polarisation": {"perpendicular to the bc plane": 1.85, "along b": 1.9, "along c": 1.91}, "birefringence_at_long_wavelengths": 0.061, "birefringence_at_589_nm": 0.066, "abbe_number": 37, "onset_of_direct_absorption_at_1_per_μm_eV": 4.54, "onset_above_band_gap_eV": 0.17, "onset_of_direct_absorption_at_10_per_μm_eV": 5.28, "direct_absorption_at_589_nm_per_μm": 0, "efficiency_of_an_ideal_solar_cell_0.5_μm_thick_by_direct_absorption_percent": 0.0}, "structure": {"cell": {"a": 13.16, "b": 3.682, "c": 6.455, "beta": 118.89}, "sites": [["Cd", "2a", 0, 0, 0], ["Co", "2d", 0, 0.5, 0.5], ["Cl", "4i", 0.1176, 0, 0.7665], ["Cl", "4i", 0.3788, 0, 0.6934]], "relaxed_in": "r²SCAN+U+rVV10 (U = 2.3 eV on Co)", "starting_structure": "a calculated one from the Alexandria database"}, "ground_state": {"method": "r²SCAN+U+rVV10", "program": "dft", "energy_above_hull_meV_per_atom": 16, "magnetic_order": "antiferromagnetic"}, "notes_on_the_results": {"notes": ["Every transition is moved up by 1.04 eV, which makes the least direct gap 4.39 eV, as in HSE06. The band gap in HSE06 is 4.37 eV, and without phonons nothing is absorbed between the two.", "The transition across r²SCAN+U+rVV10's least direct gap is forbidden or nearly so: its Kane energy 2|p|²/m is under 0.01 eV. The first transition at that point whose mean Kane energy is 1 eV or more lies 2.70 eV higher.", "Some polarisation reaches 1 per μm at 4.52 eV, and at 4.64 eV all of them do, a spread of 0.12 eV. The first polarisation lies at 57° from c and the last along b, 90° apart.", "Up to 11 eV, the mean ε₂, smoothed by 0.1 eV, has peaks of 2.7 at 7.1 eV and 5.3 at 9.2 eV."]}, "run_times": {"this_property": ["HSE06 single point with band energies (12 atoms, 25 k-points, bands at 8 k-points, spin-polarised): 1.9 min on 16 vCPUs (Intel Xeon).", "r²SCAN+U+rVV10 single point with independent-particle optics (12 atoms, 180 k-points, 127 bands, k·p interpolation between the k-points, spin-polarised): 2.1 min on 16 vCPUs (Intel Xeon).", "r²SCAN+U+rVV10 single point with independent-particle optics (12 atoms, 180 k-points, 1 k-point for the optics, 34 empty bands, spin-polarised): 60 s on 16 vCPUs (Intel Xeon).", "Together these used 79 vCPU-minutes."]}}